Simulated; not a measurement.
{"formula": "Sr2YbS3", "space_group": "P-3m1", "property": "relaxed structure and formation energy", "method": {"name": "r²SCAN+rVV10", "program": "dft", "known_error": "On compounds with a large volume per atom in our tests, it missed measured formation enthalpies by 0.06 eV per atom and volumes by 1.7% on average. Its competing phases and elements may have used any of our builds. Put on one zero, their energies agreed within 0.13 meV per atom in nine of ten, but about one magnetic run in fifty ended in another state."}, "notes": ["A learned potential took the relaxation's first steps, and DFT finished it. No distortion of lower symmetry was looked for, except any that an order of spins or orbitals brings, so the crystal may be unstable against one.", "The values with spin–orbit coupling rest on a further run, with no atom moved. All the others leave it out.", "The hull is built from a list of measured and predicted phases of these elements, in the same method. Most of those were relaxed by a learned potential and then loosely by DFT, which in a few left the potential's cell as it was.", "A label such as S1 counts that element's sites, in the structure's order.", "The formation energy is relative to fcc Sr (ferromagnetic in r²SCAN+rVV10, unlike the real metal; the moments lower that metal by about 8 meV per Sr atom), fcc Yb and orthorhombic S₈.", "Our list of phases has no other structure of this formula, so none was compared.", "r²SCAN binds trivalent Yb too weakly, by about 0.6 eV for each Yb atom beyond its usual error, and divalent YbCl₂ by 0.4, in our tests against measurement."], "caution": "Some of these results are doubtful; see the notes after them.", "values": {"formation_energy_eV_per_atom": -2.467, "energy_above_hull_meV_per_atom": 29, "cohesive_energy_eV_per_atom": 5.03, "band_gap_eV": 0.0, "states_at_fermi_level_per_eV_per_atom": null, "unenhanced_sommerfeld_coefficient_mJ_per_K2_per_mol_of_atoms": null, "density_g_per_cm3": 4.9, "volume_Å3_per_atom": 25.12, "magnetic_order": "none", "formation_energy_with_spin_orbit_eV_per_atom": -2.46, "band_gap_with_spin_orbit_eV": 0.0, "states_at_fermi_level_with_spin_orbit_per_eV_per_atom": null, "dimensions_of_bonding": 3, "is_polar": false, "nearest_neighbours_Å": {"Yb–S": 2.84, "Sr–S": 2.97}, "neighbours": {"Sr": "6 S (3 at 2.97 and 3 at 2.99 Å) [SrS₆ octahedron]", "Yb": "6 S at 2.84 Å [YbS₆ octahedron, angles 86 to 94°]", "S1": "6 Sr at 2.97 Å", "S2": "3 Yb at 2.84 Å and 3 Sr at 2.99 Å"}, "lowest_mixture_of_other_formulas": [{"formula": "SrS", "space_group": "Fm-3m", "share_of_atoms": 0.667, "formation_energy_eV_per_atom": -2.489, "structure_is_from": "the Materials Project"}, {"formula": "YbS", "space_group": "Fm-3m", "share_of_atoms": 0.333, "formation_energy_eV_per_atom": -2.508, "structure_is_from": "the Materials Project"}], "energy_above_that_mixture_meV_per_atom": 29}, "structure": {"cell": {"a": 4.131, "c": 10.199}, "sites": [["Sr", "2d", "1/3", "2/3", 0.3272], ["Yb", "1a", 0, 0, 0], ["S", "1b", 0, 0, 0.5], ["S", "2d", "1/3", "2/3", 0.8496]], "relaxed_in": "r²SCAN+rVV10", "before_relaxation": {"source": "a calculated one from the Open Quantum Materials Database", "space_group": "P-3m1", "cell": {"a": 4.183, "c": 10.262}, "sites": [["Sr", "2d", "1/3", "2/3", 0.3272], ["Yb", "1a", 0, 0, 0], ["S", "1b", 0, 0, 0.5], ["S", "2d", "1/3", "2/3", 0.8462]]}}, "notes_on_the_results": {"notes": ["Through its 6 S, Sr shares edges with 9 Sr and 3 Yb, and corners with 3 Sr (Sr–S–Sr 180°) and 3 Yb. Through its 6 S, Yb shares edges with 6 Sr and 6 Yb, and corners with 6 Sr.", "Weak moments appear on a coarse mesh of k-points, but not on the finest.", "It has no gap, as the valence and conduction bands overlap, by at least 0.04 eV. r²SCAN puts ytterbium's filled 4f states too high, which often closes a gap. In that functional the crystal's electrons nearly fill whole bands, so the real one may well be a semiconductor.", "No value is given for the states at the Fermi level or the Sommerfeld coefficient, since the states vary too steeply with energy there for an average to describe them."]}, "run_times": {"relaxation_and_ground_state": ["The learned potential PET-MAD, first guess at the structure, which DFT may not use (6 atoms): 13 s on 4 vCPUs (AMD EPYC).", "r²SCAN+rVV10 single point, 2 runs (6 atoms, spin-polarised): 46 s (72 k-points) and 55 s (243 k-points, light settings) on 4 vCPUs (Intel Xeon).", "r²SCAN+rVV10 relaxation (6 atoms, 243 k-points, spin-polarised, 6 steps): 2.2 min on 16 vCPUs (Intel Xeon).", "r²SCAN+rVV10 single point, 2 runs (6 atoms, 243 k-points, light settings): 5 s and 9 s (spin-polarised) on 4 vCPUs (Intel Xeon).", "r²SCAN+rVV10 single point (6 atoms, 576 k-points, spin-polarised): 6 s on 16 vCPUs (Intel Xeon).", "r²SCAN+rVV10 single point with band energies (6 atoms, 400 k-points, bands at 192 k-points): 6 s on 16 vCPUs (Intel Xeon).", "r²SCAN+rVV10 single point with density of states (6 atoms, 144 k-points, 1,152-point k-mesh for the density of states): 13 s on 4 vCPUs (Intel Xeon).", "r²SCAN+rVV10+SOC single point with density of states (6 atoms, 144 k-points, 1,152-point k-mesh for the density of states): 9 s on 16 vCPUs (Intel Xeon).", "Together these used 50 vCPU-minutes."]}}